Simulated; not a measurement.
{"fragment": "Mo(NH2)Cp2", "formula": "MoC10H12N", "abbreviations": {"Cp": "cyclopentadienyl, C5H5"}, "face": "β-Mo₂N(001)", "about": "Part of a network of reactions for the thermal atomic layer deposition of Mo2N on itself. The slab was cut from the crystal at rev-vdW-DF2's lattice (a = 4.244, c = 7.987 Å), and is 10.3 Å thick, with its lowest 67% of atoms held and Mo and N outermost. In rev-vdW-DF2 it had the lowest surface energy of 12 endings with the film's own formula, of 8 low-index faces that aren't polar, each in its smallest cell. In rev-vdW-DF2's tests of this slab with Cl, CO and an adatom, a finer k-mesh than the energies' moved an energy of adsorption by up to 0.03 eV (1.3%), a wider cell (where the site was the same) by 0.01 eV (0.4%), and more held layers by 0.01 eV (0.6%), where the percentages are of those energies' mean size. In rev-vdW-DF2 3.5% of the bulk crystal's phonon modes are imaginary, down to 125i cm⁻¹, so it may distort, though this slab didn't. By that functional's static energies this ending would take up more N wherever the film is stable, so a lone fragment here binds to a face that would probably be partly covered. Vibrations are taken on a rigid slab, so by the reduced mass the stretch of a bond to one of its N, other than H's, can be a quarter or more too low. The film is taken to be this form of the crystal, though it may grow in another, or be amorphous.", "method": "Plane-wave PAW DFT. rev-vdW-DF2 made the structures and vibrations, from starts that learned potentials proposed, and r²SCAN+rVV10, optB88-vdW and RPBE are single points on those structures. optB88-vdW is close kin to rev-vdW-DF2, so their agreement shows little, and RPBE has no dispersion, so it binds large fragments too weakly. A star marks what is adsorbed. Each fragment is alone in its cell on a clean face, where a film that grows is crowded and rough. Energies are electronic, with no zero-point energy unless they say so. The slab is Mo108N54, with its lowest 108 atoms held, in a cell of 1.62 nm² by 27.5 Å, with a dipole correction. Its k-mesh is 2×2 shifted for structures and 2×2 shifted for energies, which are extrapolated from a Gaussian smearing of 0.2 eV. Each energy had a search for lower electronic states. rev-vdW-DF2's also tested for a magnet, and the other methods have spin only where it found one. Free molecules and solids were relaxed in rev-vdW-DF2 too, in cells and meshes of their own, and each method has one cutoff for them and the slab. Atoms count as bonded within 1.22 times the sum of their covalent radii plus 0.1 Å, and hollows of different stacking aren't told apart. Wavenumbers are with the slab held still, so by the reduced mass the stretch of a bond to one of its atoms is too low, by up to about half where that atom is much the lighter.", "search": "The learned potential PET-MAD relaxed 112 starts, which were made by docking it at random sites. It then tried 96 changes to the lowest. Another learned potential relaxed 144 more starts. DFT relaxed 4 of the proposed structures.", "known_errors": ["Against 9 binding energies of H, O and small molecules on Ru, Rh and Ir, derived from measurements, the mean absolute error was 0.33 eV (29% of the mean size) in rev-vdW-DF2, 0.49 (43%) in r²SCAN+rVV10, 0.33 (29%) in optB88-vdW and 0.29 (25%) in RPBE. In rev-vdW-DF2, all of them were too strong. RPBE's error is mostly that of NH₃ and two alkanes, which it binds too weakly or not at all. In rev-vdW-DF2, 7 differences between them of over 0.2 eV (0.61 on average) were 25% off, and 100% had the right sign. So rev-vdW-DF2 missed our pass mark (0.2 eV and 25%, with differences under 50% off and 85% right in sign). Trends between faces are barely tested. No measured case had a halogen, a precursor or a large ligand, or was on Mo or a compound.", "In all 26 whole reactions that were checked against tabulated enthalpies (of metal halides, carbonyls and RuO₄), all four methods put the way from the gaseous precursor to the film too far uphill, by a mean 1.6 to 1.9 eV a molecule (47% to 57% of the mean size). Their spread doesn't show this error, and how it's shared among the steps is unknown.", "A random 75 early fragments were searched again, about three times as hard and from another seed. In rev-vdW-DF2 that found a state over 0.1 eV lower (3% of a mean formation energy) in 6 of them, by at most 0.8 eV. The larger ones among them had had about 50 to 65 starts on PET-MAD, where later ones have 112."], "first_starts_that_became_something_else_on_PET-MAD": {"MoH(cyclo[CCHCHCHCH])(NH2)(Cp)*": 11, "Mo(cyclo[CCHCHCHCH])(NH2)(Cp)* + H*": 7, "Mo(NH2)(Cp)* + (Cp)*": 1}, "formation_energy_eV": {"reaction": "Mo(solid) + 10 CH4(g) + NH3(g) → Mo(NH2)Cp2* + 15.5 H2(g)", "rev-vdW-DF2": 8.13, "r²SCAN+rVV10": 9.24, "optB88-vdW": 8.09, "RPBE": 12.32, "range": "4.23 eV, 45% of their mean size (1.15 eV without RPBE)", "signs": "agree"}, "in_rev-vdW-DF2": {"bonded": "Mo to 3 Mo and 1 N; C to 1 Mo (×2); C to 2 Mo (×2); H to 1 Mo (×2); N to 1 Mo", "bonds_to_the_slab_Å": {"Mo1–N(s)": [2.14], "Mo1–Mo(s)": [2.63, 2.99, 3.32], "C14–Mo(s)": [2.39], "C16–Mo(s)": [2.29, 2.37], "H17–Mo(s)": [2.1], "C18–Mo(s)": [2.25, 2.35], "H19–Mo(s)": [2.05], "C20–Mo(s)": [2.27], "N22–Mo(s)": [2.14]}, "own_bonds_Å": {"Mo1–C2": 2.4, "Mo1–C4": 2.32, "C2–C4": 1.43, "Mo1–C6": 2.29, "C4–C6": 1.43, "Mo1–C8": 2.34, "C6–C8": 1.43, "Mo1–C10": 2.43, "C2–C10": 1.42, "C8–C10": 1.42, "Mo1–C12": 2.22, "C12–C14": 1.48, "C14–C16": 1.47, "C16–H17": 1.14, "C16–C18": 1.48, "C18–H19": 1.16, "C12–C20": 1.5, "C18–C20": 1.46, "Mo1–N22": 2.16}, "bader_charge_e": -0.82, "bader_charges_e": {"Mo1": 1.2, "C2": -0.12, "C4": -0.13, "C6": -0.13, "C8": -0.14, "C10": -0.1, "C12": -0.17, "C14": -0.23, "C16": -0.28, "C18": -0.28, "C20": -0.2, "N22": -1.15}, "work_function_eV": {"clean": 4.16, "with_it": 3.5}, "d_band_centre_of_the_bonded_atoms_when_clean_eV": -0.31, "largest_move_of_a_slab_atom_Å": 0.19, "wavenumbers_cm-1": "41 50 96 136 144 154 199 245 247 279 289 312 326 341 345 381 430 481 562 564 582 590 613 726 730 754 769 771 777 787 793 810 817 819 855 868 878 898 915 948 967 990 999 1022 1038 1050 1060 1101 1112 1148 1222 1230 1237 1265 1301 1354 1359 1406 1414 1486 2375 2505 2954 3034 3080 3088 3123 3128 3140 3152 3332 3425", "poses_and_their_eV_above_it_on_the_structures_mesh": [["Mo to 3 Mo and 1 N; C to 1 Mo (×2); C to 2 Mo (×2); H to 1 Mo (×2); N to 1 Mo", 0.0], ["Mo to 3 Mo and 1 N; C to 1 Mo (×2); C to 2 Mo (×2); H to 1 Mo (×2); N to 1 Mo", 0.1]], "structure_Å": "Mo1 0.00 0.00 1.96; C2 -0.85 1.97 3.03; H3 -1.73 2.51 2.68; C4 -0.85 0.87 3.94; H5 -1.73 0.42 4.39; C6 0.50 0.47 4.15; H7 0.84 -0.35 4.78; C8 1.34 1.32 3.36; H9 2.42 1.30 3.30; C10 0.50 2.26 2.70; H11 0.83 3.12 2.11; C12 -0.96 -1.87 2.67; H13 -0.79 -1.88 3.76; C14 -2.31 -1.47 2.24; H15 -2.94 -0.79 2.82; C16 -2.91 -2.57 1.48; H17 -4.00 -2.81 1.74; C18 -1.91 -3.67 1.42; H19 -2.22 -4.73 1.75; C20 -0.66 -3.18 2.00; H21 0.00 -3.90 2.49; N22 1.74 -1.28 1.95; H23 1.55 -2.28 2.12; H24 2.54 -1.01 2.52; Mo(s) -0.26 1.23 -0.35; N(s) -0.23 -0.99 0.08; Mo(s) -2.40 -0.99 -0.10; Mo(s) 1.95 -0.86 -0.14; Mo(s) -4.42 -2.98 -0.31; Mo(s) -0.34 -3.10 -0.24; Mo(s) -2.38 -5.09 -0.26"}, "notes_on_the_results": {"doubts": ["It has a ring that lies on the slab, and holds its Mo by only one carbon, so it's well on the way to splitting."]}, "run_times": ["a search for a fragment's poses with the learned potential PET-MAD (186 atoms): 2,774 s on 16 vCPUs (Intel Xeon).", "relaxations with a learned potential, and not DFT (186 atoms): 42 s on one shared H100.", "rev-vdW-DF2 relaxation of a slab, 5 runs (162 to 186 atoms): 446 to 4,335 s each on 16 vCPUs (AMD EPYC, Intel Xeon).", "rev-vdW-DF2 single point on a slab, with a search for lower electronic states, 3 runs (162 to 186 atoms): 73 to 807 s each on 16 vCPUs (AMD EPYC, Intel Xeon).", "r²SCAN+rVV10 single point on a slab, with a search for lower electronic states, 2 runs (162 to 186 atoms): 229 to 506 s each on 16 vCPUs (AMD EPYC, Intel Xeon).", "optB88-vdW single point on a slab, with a search for lower electronic states, 2 runs (162 to 186 atoms): 88 to 143 s each on 16 vCPUs (AMD EPYC, Intel Xeon).", "RPBE single point on a slab, with a search for lower electronic states, 2 runs (162 to 186 atoms): 68 to 120 s each on 16 vCPUs (AMD EPYC, Intel Xeon).", "rev-vdW-DF2 force constants of an adsorbate by finite differences in the DFT code, 4 runs (186 atoms): 2,255 to 3,503 s each on 16 vCPUs (AMD EPYC, Intel Xeon)."]}